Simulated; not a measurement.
{"series": "Me-amd* + HI* → HMe-amd* + I* (HMe-amd is N,N'-dimethylacetamidine, C4H10N2) (Me-amd is N,N'-dimethylacetamidinate, C4H9N2), on the clean faces of conductors", "what_changes": "the face", "about": "These values are gathered from the members' own records, and the series may have further members that aren't given here. A pair of members is compared in the methods that have both. The methods disagree on it if two put it in opposite orders, each by more than any stated margin, and it's otherwise too close to tell if one is within that margin. Signs are counted likewise. A percentage is null where the mean size is within the margin. Agreement between methods doesn't show that they're right.", "quantities": [{"quantity": "the reaction's energy, in eV", "methods_and_checks": ["Plane-wave PAW DFT. rev-vdW-DF2 made the structures and vibrations, from starts that learned potentials proposed, and r²SCAN+rVV10, optB88-vdW and RPBE are single points on those structures. optB88-vdW is close kin to rev-vdW-DF2, so their agreement shows little, and RPBE has no dispersion, so it binds large fragments too weakly. A star marks what is adsorbed. Each fragment is alone in its cell on a clean face, where a film that grows is crowded and rough. Energies are electronic, with no zero-point energy unless they say so. Against 9 binding energies of H, O and small molecules on Ru, Rh and Ir, derived from measurements, the mean absolute error was 0.33 eV (29% of the mean size) in rev-vdW-DF2, 0.49 (43%) in r²SCAN+rVV10, 0.33 (29%) in optB88-vdW and 0.29 (25%) in RPBE. In rev-vdW-DF2, all of them were too strong. RPBE's error is mostly that of NH₃ and two alkanes, which it binds too weakly or not at all. In rev-vdW-DF2, 7 differences between them of over 0.2 eV (0.61 on average) were 25% off, and 100% had the right sign. So rev-vdW-DF2 missed our pass mark (0.2 eV and 25%, with differences under 50% off and 85% right in sign). Trends between faces are barely tested. No measured case had a halogen, a precursor or a large ligand, or was on Mo or a compound."], "members": [{"member": "Co(0001)", "rev-vdW-DF2": -1.67, "r²SCAN+rVV10": -1.78, "optB88-vdW": -1.62, "RPBE": -1.44}, {"member": "Cu(111)", "rev-vdW-DF2": -1.62, "r²SCAN+rVV10": -1.74, "optB88-vdW": -1.59, "RPBE": -1.69}, {"member": "Ir(111)", "rev-vdW-DF2": -1.65, "r²SCAN+rVV10": -1.85, "optB88-vdW": -1.51, "RPBE": -1.18}, {"member": "Ni(111)", "rev-vdW-DF2": -1.71, "r²SCAN+rVV10": -1.8, "optB88-vdW": -1.67, "RPBE": -1.43}, {"member": "Rh(111)", "rev-vdW-DF2": -1.98, "r²SCAN+rVV10": -2.19, "optB88-vdW": -1.86, "RPBE": -1.48}, {"member": "Ru(0001)", "rev-vdW-DF2": -2.07, "r²SCAN+rVV10": -2.24, "optB88-vdW": -1.97, "RPBE": -1.81}], "agreement": {"margin": 0.05, "all methods but RPBE": {"on_each_member's_sign": {"agree": 6, "disagree": 0}, "on_each_pair's_order": {"agree": 9, "disagree": 2, "too_close_to_tell": 4}}, "all methods": {"on_each_member's_sign": {"agree": 6, "disagree": 0}, "on_each_pair's_order": {"agree": 5, "disagree": 4, "too_close_to_tell": 6}}, "r²SCAN+rVV10 against rev-vdW-DF2": {"on_each_member's_sign": {"agree": 6, "disagree": 0}, "on_each_pair's_order": {"agree": 9, "disagree": 0, "too_close_to_tell": 6}, "mean_difference": -0.15, "mean_absolute_difference_as_percent_of_the_mean_size": 8.4, "mean_absolute_difference_in_changes_between_members_as_percent_of_their_mean_size": 28.0}, "optB88-vdW against rev-vdW-DF2": {"on_each_member's_sign": {"agree": 6, "disagree": 0}, "on_each_pair's_order": {"agree": 11, "disagree": 0, "too_close_to_tell": 4}, "mean_difference": 0.08, "mean_absolute_difference_as_percent_of_the_mean_size": 4.5, "mean_absolute_difference_in_changes_between_members_as_percent_of_their_mean_size": 25.6}, "RPBE against rev-vdW-DF2": {"on_each_member's_sign": {"agree": 6, "disagree": 0}, "on_each_pair's_order": {"agree": 7, "disagree": 2, "too_close_to_tell": 6}, "mean_difference": 0.278, "mean_absolute_difference_as_percent_of_the_mean_size": 16.9, "mean_absolute_difference_in_changes_between_members_as_percent_of_their_mean_size": 109.5}}}, {"quantity": "the barrier, as the rise from the reactants to the highest of them, the top and the products, in eV", "methods_and_checks": ["Plane-wave PAW DFT. rev-vdW-DF2 made the structures and vibrations, from starts that learned potentials proposed, and r²SCAN+rVV10, optB88-vdW and RPBE are single points on those structures. optB88-vdW is close kin to rev-vdW-DF2, so their agreement shows little, and RPBE has no dispersion, so it binds large fragments too weakly. A star marks what is adsorbed. Each fragment is alone in its cell on a clean face, where a film that grows is crowded and rough. Energies are electronic, with no zero-point energy unless they say so. Against 15 barriers of small molecules on Ru, Rh, Ir and NiAl, derived from measurements (three are those of functionals that match molecular beams, one of them RPBE), the mean absolute error was 0.41 eV (46% of the mean size) in rev-vdW-DF2, 0.50 (55%) in r²SCAN+rVV10, 0.35 (39%) in optB88-vdW and 0.16 (18%) in RPBE. On average rev-vdW-DF2 put the 7 from the gas 0.56 eV (77%) too low, the 5 splittings on the surface 0.29 eV (31%) too low and the 3 recombinations 0.28 eV (22%) too high. In rev-vdW-DF2, 29 differences between them of over 0.2 eV (0.87 on average) were 58% off, and 86% had the right sign. So rev-vdW-DF2 missed our pass mark (0.2 eV and 25%, with differences under 50% off and 85% right in sign). RPBE met it. Trends between faces are barely tested. No measured case had a halogen, a precursor or a large ligand, or was on Mo or a silicide."], "members": [{"member": "Cu(111)", "note": "On the lowest proposed path DFT found no saddle, and its start relaxed straight to the products.", "rev-vdW-DF2": 0.0, "r²SCAN+rVV10": 0.0, "optB88-vdW": 0.0, "RPBE": 0.15}, {"member": "Ir(111)", "rev-vdW-DF2": 0.23, "r²SCAN+rVV10": 0.23, "optB88-vdW": 0.23, "RPBE": 0.48}, {"member": "Ni(111)", "rev-vdW-DF2": 0.13, "r²SCAN+rVV10": 0.22, "optB88-vdW": 0.08, "RPBE": 0.14}, {"member": "Rh(111)", "rev-vdW-DF2": 0.2, "r²SCAN+rVV10": 0.15, "optB88-vdW": 0.23, "RPBE": 0.57}, {"member": "Ru(0001)", "rev-vdW-DF2": 0.17, "r²SCAN+rVV10": 0.16, "optB88-vdW": 0.25, "RPBE": 0.55}], "agreement": {"margin": 0.05, "all methods but RPBE": {"on_each_member's_sign": {"agree": 4, "disagree": 0, "too_close_to_tell": 1}, "on_each_pair's_order": {"agree": 4, "disagree": 2, "too_close_to_tell": 4}}, "all methods": {"on_each_member's_sign": {"agree": 4, "disagree": 0, "too_close_to_tell": 1}, "on_each_pair's_order": {"agree": 3, "disagree": 4, "too_close_to_tell": 3}}, "r²SCAN+rVV10 against rev-vdW-DF2": {"on_each_member's_sign": {"agree": 4, "disagree": 0, "too_close_to_tell": 1}, "on_each_pair's_order": {"agree": 5, "disagree": 1, "too_close_to_tell": 4}, "mean_difference": 0.006, "mean_absolute_difference_as_percent_of_the_mean_size": 20.5, "mean_absolute_difference_in_changes_between_members_as_percent_of_their_mean_size": 54.7}, "optB88-vdW against rev-vdW-DF2": {"on_each_member's_sign": {"agree": 4, "disagree": 0, "too_close_to_tell": 1}, "on_each_pair's_order": {"agree": 6, "disagree": 0, "too_close_to_tell": 4}, "mean_difference": 0.012, "mean_absolute_difference_as_percent_of_the_mean_size": 21.9, "mean_absolute_difference_in_changes_between_members_as_percent_of_their_mean_size": 54.7}, "RPBE against rev-vdW-DF2": {"on_each_member's_sign": {"agree": 4, "disagree": 0, "too_close_to_tell": 1}, "on_each_pair's_order": {"agree": 5, "disagree": 1, "too_close_to_tell": 4}, "mean_difference": 0.232, "mean_absolute_difference_as_percent_of_the_mean_size": 158.9, "mean_absolute_difference_in_changes_between_members_as_percent_of_their_mean_size": 181.1}}}]}